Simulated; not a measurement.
{"formula": "AgSn5", "space_group": "Cmmm", "property": "plasma frequency and Fermi velocity", "method": {"name": "r²SCAN", "program": "The DFT code and BoltzTraP2 26.3.1", "known_error": "In our tests on 28 metals, its plasma frequencies missed the measured ones by 13% in the median and were mostly too high, most of all in the magnets Fe and FeSn, at 1.7 and 2.6 times the measured."}, "notes": ["BoltzTraP2 interpolated the bands from 1625 irreducible k-points. The sums over the Fermi surface are at 300 K, without spin–orbit coupling. The plasma frequency is Drude's, unscreened. All electrons are taken to have one mean free path λ, which isn't calculated. Correlations that make electrons heavier are left out.", "The remaining notes are on the crystal's structure and ground state.", "r²SCAN puts grey tin, the reference for Sn, about 0.1 eV per atom too far below white tin, the metal (against the real difference in Mehl et al., arXiv:2010.07168). So a metal's formation energy can be about 0.1 eV too high for each Sn atom, as our fit to measured intermetallics also finds, with a wide scatter. That changes its energy above the hull only where elemental Sn is a competing phase."], "structure": {"cell": {"a": 4.526, "b": 15.999, "c": 4.292}, "sites": [["Ag", "2a", 0, 0, 0], ["Sn", "2c", 0.5, 0, 0.5], ["Sn", "4i", 0, 0.3272, 0], ["Sn", "4j", 0, 0.144, 0.5]], "relaxed_in": "r²SCAN", "starting_structure": "a calculated one from the Alexandria database"}, "values": {"plasma_frequency_eV": 7.84, "rms_fermi_velocity_1e5_m_per_s": 11.4, "resistivity_times_mean_free_path_1e-16_ohm_m2": 9.59, "lowest_plasma_frequency_eV": 6.75, "highest_plasma_frequency_eV": 9.2, "resistivity_times_mean_free_path_along_best_axis_1e-16_ohm_m2": 7.23, "resistivity_times_mean_free_path_along_worst_axis_1e-16_ohm_m2": 12.3}, "ground_state": {"method": "r²SCAN", "program": "dft", "energy_above_hull_meV_per_atom": 239, "magnetic_order": "none"}, "notes_on_the_results": {"notes": ["The plasma frequency is 9.20 eV along a, 7.36 along c and 6.75 along b, with a root mean square of 7.84. On their own k-mesh, these sums have 0.47 states per eV and atom at the Fermi level.", "The resistivity times λ is 7.23 × 10⁻¹⁶ Ω m² along a, 10.7 along c and 12.3 along b, with a harmonic mean of 9.59."]}, "run_times": {"this_property": ["r²SCAN single point with band energies (6 atoms, 270 k-points, bands at 88 k-points): 13 s on 4 vCPUs (Intel Xeon).", "r²SCAN single point with band energies, 6 runs (6 atoms, 270 k-points): from 6 s (bands at 240 k-points) to 21 s (bands at 1,625 k-points) on 16 vCPUs (Intel Xeon), summing to 77 s.", "BoltzTraP2, band interpolation and Boltzmann transport, 4 runs (6 atoms, 7 bands): from 15 s (240 irreducible k-points) to 33 s (1,625 irreducible k-points) on 4 vCPUs (AMD EPYC), summing to 87 s.", "Together these used 27 vCPU-minutes."]}}